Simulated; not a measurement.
{"formula": "Bi3CuS5", "space_group": "C2/m", "property": "spin–orbit splittings at the band edges", "method": {"name": "r²SCAN with spin–orbit coupling", "program": "dft", "known_error": "In our tests on 11 semiconductors with no atom heavier than tellurium, r²SCAN's split-off energies were typically 5% under the measured ones (in Carrier and Wei, arXiv:cond-mat/0403409), while its gaps are usually too narrow, and its spin splittings have had only one test against measurement (Sakano et al., arXiv:1205.3005)."}, "notes": ["The bands, and so the gap, were made self-consistent with spin–orbit coupling, with no atom moved.", "The crystal has an inversion, which with time reversal keeps every level twofold, so no band's spins are split.", "Coordinates of k are in the reciprocal axes of the conventional cell.", "The remaining notes are on the crystal's structure and ground state.", "The ground state's two gaps alone don't show whether spin–orbit coupling has inverted the bands.", "r²SCAN puts Cu's and Ag's filled d levels too high, so such a compound's gap is typically 0.6 to 1.1 eV too narrow, and can close.", "With spin–orbit coupling a gap in r²SCAN is usually too narrow, unless the bands are inverted, so it needn't be nearer the real one than the gap without."], "caution": "Some of these results are doubtful; see the notes after them.", "structure": {"cell": {"a": 13.255, "b": 4.031, "c": 16.4, "beta": 94.68}, "sites": [["Bi", "4i", 0.0362, 0, 0.2781], ["Bi", "4i", 0.2264, 0, 0.6051], ["Bi", "4i", 0.2857, 0, 0.1041], ["Cu", "2a", 0, 0, 0], ["Cu", "2d", 0, 0.5, 0.5], ["S", "4i", 0.0623, 0, 0.8754], ["S", "4i", 0.1475, 0, 0.4395], ["S", "4i", 0.3327, 0, 0.7567], ["S", "4i", 0.3505, 0, 0.9608], ["S", "4i", 0.4281, 0, 0.3719]], "relaxed_in": "r²SCAN", "starting_structure": "a guess, made by putting other elements into another crystal's structure, and relaxing or resizing it with learned potentials"}, "values": {"r²SCAN_gap_without_the_coupling_eV": 0.29, "r²SCAN_gap_with_the_coupling_eV": 0.09, "valence_top_at": "near k = (0.96, 0, 0.33)", "conduction_bottom_at": "zone-boundary point k = (1, 0, −0.5)", "valence_spin_splitting_meV": 0, "valence_spin_splitting_coefficient_α_eV_Å": 0, "conduction_spin_splitting_meV": 0, "conduction_spin_splitting_coefficient_α_eV_Å": 0}, "ground_state": {"method": "r²SCAN", "program": "dft", "energy_above_hull_meV_per_atom": 40, "magnetic_order": "none"}, "notes_on_the_results": {"notes": ["In so narrow a gap the coupling may have inverted the bands, which this calculation doesn't check.", "Without the coupling, neither edge is a threefold level that lies clear of the other bands, so no split-off energy is given."]}, "run_times": {"this_property": ["r²SCAN+SOC single point with band energies (18 atoms, 48 k-points, with a search for the band edges over many further k-points): 56 s on 16 vCPUs (Intel Xeon)."]}}